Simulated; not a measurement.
{"material": "perovskite CaTiO₃, as a (001) film clamped to the lattice of LaNiO₃", "wanted": "its permittivity, soft modes and gap, as a capacitor's dielectric", "series": ["perovskite ATiO₃, as a (001) film clamped to the lattice of LaNiO₃: A changes", "perovskite CaTiO₃, as a (001) film clamped to the lattice of an electrode: the electrode changes"], "method": "Plane-wave PAW DFT in VASP 6.6.1 (a patched build, r10), at 0 K and without spin, in a neutral periodic cell, Ca₄Ti₄O₁₂. It has a cutoff of 600 eV, mostly the GW potentials, a correction for Pulay stress, and 16 k-points, moved a quarter of a step off Γ. The learned potential PET-MAD searched for distortions from 34 shaken starts, in 2 orientations, and PBEsol relaxed its lowest 2 minima and went on from the lowest. Each functional relaxed the atoms and the lattice itself, and went on downhill wherever a vibration at Γ was unstable, alone or with a strain, whose stiffness was taken from the learned potential. So only distortions with this cell's period were tried. The film is a bulk cell with no surfaces, which can stretch and shear out of its plane. Its strain is counted from the stress-free cell's lattice in the same functional, made cubic at its own volume, and is positive in tension. The electrode gives only its lattice, which is relaxed in that functional without spin. The misfit is between the two crystals' lattices, each averaged to its ideal phase's symmetry. Force constants are by central differences: along all 57 directions in PBEsol, and along the soft and polar ones (10 in r²SCAN+rVV10 and 10 in the LDA) in the others, with PBEsol's between the rest. Optical permittivities and Born charges are by perturbation theory, which VASP doesn't have for meta-GGAs. So each permittivity that is labelled r²SCAN+rVV10 has that functional's structure and forces, but PBEsol's optical part and Born charges on that structure. For fields of 1 MV/cm, the atoms are relaxed at fixed strain under the field's forces on their zero-field Born charges, with the symmetry that the field leaves. Gaps are on a finer mesh through Γ. A hybrid's is for the r²SCAN+rVV10 structure, as PBEsol's gap there plus the hybrid's change from it on a coarse mesh. The dielectric-dependent hybrid is PBE0 with its share of exact exchange set to 1 over PBEsol's mean optical permittivity there.", "definitions": "Permittivities are relative and at fixed strain, for one domain with classical ions at 0 K, and have no part from moving walls, hopping defects or carriers. a, b and c are the conventional axes of the ideal perovskite structure, as this cell deforms them. Where it shears them, values along a, b and c are along the three perpendicular directions that lie nearest to them. A mean is a third of the trace. A numerical range is for every force constant being 0.1 eV/Å² stiffer or softer, and a permittivity is given as over a value where a direction that carries a dipole is too flat to resolve. The permittivity between two fields is the change in electric displacement over the change in field, each applied to the relaxed cell. An axis's soft mode is the lowest transverse vibration that gives at least a tenth of the ions' permittivity along it, or else the one that gives most. Where several give about a tenth, a slight change in the forces can change which that is. Even with no strain, a film's plane can split equal vibrations, and so their share. A negative frequency is an imaginary one. A polar distortion is one that allows a polarisation which the ions on their ideal sites wouldn't, and may be only a dopant's off-centring. Shifts are from the nearest ideal sites, less the anions' mean shift. Their polarisation has no part from the electrons, and includes that of the atoms that move around a dopant or vacancy, which isn't ferroelectricity. Space groups hold within 0.012 Å, and coordinations are Hoppe's effective ones. A cell's framework is the bonds of the cations on Ti's sites, up to 1.3 times each one's mean length. The cell counts as its phase while it keeps most of the ideal framework's bonds, gains few others, and keeps roughly its shape, so it may be tilted, distorted, or rebuilt around a dopant.", "known_errors": ["Against measurements, where the first method is judged by marks that were set beforehand. In these checks alone, a cell with any polar distortion counts as having a 1/ε of 0, since none of the measured crystals is ferroelectric.", "1/ε of titanates and KTaO₃ at room temperature, in r²SCAN+rVV10, PBEsol and the LDA: 5 values are off by a mean 46%, 61% and 32%, or with signs −43%, −61% and −12% (mark 20%). That misses. Scored again afterwards, with each polar cell's own permittivity: 5 values are off by a mean 36%, 42% and 32%, or with signs −33%, −41% and −12%.", "1/ε of rutile, titanates and BaZrO₃ under 50 K, in r²SCAN+rVV10, PBEsol and the LDA: 6 values are off by a mean 32%, 49% and 31%, or with signs −27%, −49% and −2.7% (mark 20%). That misses.", "1/ε between undoped oxides or their axes, in r²SCAN+rVV10, PBEsol and the LDA: 20 changes are off by 23%, 24% and 26% of their mean size (mark 50%); the sign is right in 20, 20 and 20 of 20 (mark 80%). That passes. Scored again afterwards, with each polar cell's own permittivity: 20 changes are off by 24%, 26% and 26% of their mean size; the sign is right in 20, 19 and 20 of 20.", "Whether a crystal, alloy or strained film is ferroelectric when cold, in r²SCAN+rVV10, PBEsol and the LDA: it's right in 17, 15 and 17 of 19 (mark 80%). That passes.", "Anatase's soft mode under strain, with no measurement on strained rutile, in r²SCAN+rVV10, PBEsol and the LDA: 3 changes are off by 113%, 121% and 62% of their mean size (mark 50%); the sign is right in 3, 3 and 3 of 3 (mark 100%). That misses.", "SrTiO₃'s permittivity between ±1 MV/cm at room temperature, from a fit that is probably extrapolated, and which of two directions in rutile a field lowers more, in r²SCAN+rVV10, PBEsol and the LDA: 1 value is off by 39%, 54% and 17%, or with signs 39%, 54% and 17% (mark 30%); the sign is right in 1, 1 and 1 of 1 (mark 100%). That misses.", "Undoped oxides' soft modes at room temperature, in r²SCAN+rVV10, PBEsol and the LDA: 11 values are off by a mean 17%, 27% and 15%, or with signs −14%, −27% and −9% (mark 15%). That misses.", "Lattice constants from rutile to RuO₂, IrO₂ and SnO₂, in r²SCAN+rVV10, PBEsol and the LDA: 6 changes are off by 10%, 17% and 16% of their mean size (mark 20%); the sign is right in 6, 6 and 6 of 6 (mark 100%). That passes.", "Undoped oxides' lattice constants at room temperature, in r²SCAN+rVV10, PBEsol and the LDA: 12 values are off by a mean 0.2%, 0.3% and 1.2%, or with signs −0.2%, −0.3% and −1.2% (mark 0.5%). That passes.", "Undoped oxides' optical permittivity, which for the first method is PBEsol's on its structure, in r²SCAN+rVV10, PBEsol and the LDA: 7 values are off by a mean 15%, 16% and 15%, or with signs 15%, 16% and 15% (mark 10%). That misses.", "Undoped oxides' gaps, mostly optical ones, in HSE06, the dielectric-dependent hybrid, r²SCAN+rVV10, PBEsol and the LDA: 18 values are off by a mean 8%, 6%, 29%, 42% and 40%, or with signs −2.6%, 3.0%, −29%, −42% and −40% (mark 10%); 11 changes are off by 38%, 20%, 38%, 48% and 43% of their mean size (mark 50%); the sign is right in 10, 11, 10, 9 and 10 of 11 (mark 80%). That passes.", "Undoped CaTiO₃'s permittivity in r²SCAN+rVV10 is about 290 to 590 along its axes, against a measured 170 at room temperature (quoted by Železný and others).", "A ferroelectric cell's permittivity is that of one frozen domain. So a dopant or strain that makes it more polar can lower it here, and yet raise it at room temperature, by bringing the Curie point nearer. No such permittivity has a check against measurements.", "A finer k-mesh moved a soft mode's force constant by up to 0.1 eV/Å² in rutile, anatase and SrTiO₃, which is about 3% of a permittivity of 100, and 30% of one of 1,000. Equivalent axes can differ by as much. Four cases were repeated whole on finer meshes, which moved their gaps by under 1%.", "In the first 63 repeats in Quantum ESPRESSO, with other potentials, PBEsol's 1/ε differed by a median 3%. Soft crystals differed more: KTaO₃'s permittivity was about 330 here and 2,500 there, and BaO's 109 and 75.", "The learned potential slightly favours polar forms. Of the first 135 cells that were searched again from another seed, two ended lower, by 1 and 4 meV per formula unit. "], "doubts": ["Some of these results are doubtful; see the notes after them."], "principal_static_permittivities": {"r²SCAN+rVV10": [330, 349, 580], "LDA": [147, 160, 231]}, "its_share_of_the_ions'_permittivity": {"r²SCAN+rVV10": [0.88, 0.67, 0.94], "LDA": [0.79, 0.35, 0.9]}, "gap_eV": {"r²SCAN+rVV10": 2.84, "LDA": 2.42, "HSE06": 3.97, "dielectric-dependent hybrid": 3.87}, "dielectric-dependent_hybrid's_share_of_exact_exchange": 0.159, "space_group": {"r²SCAN+rVV10": "P2_1/m", "PBEsol": "P2_1/m", "LDA": "P2_1/m"}, "a_b_c_A": {"r²SCAN+rVV10": [3.806, 3.806, 3.813], "LDA": [3.759, 3.759, 3.776]}, "angles_deg": {"r²SCAN+rVV10": [90.0, 90.9, 90.0], "LDA": [90.0, 91.2, 90.0]}, "volume_per_formula_unit_A3": {"r²SCAN+rVV10": 55.23, "LDA": 53.34}, "as_a_film": {"electrode's_a_A": {"r²SCAN+rVV10": [3.806], "LDA": [3.759]}, "strain_of_a_that_sets_the_plane_percent": {"r²SCAN+rVV10": [-0.08], "LDA": [-0.22]}, "energy_over_the_stress-free_cell_meV_per_formula_unit": {"r²SCAN+rVV10": 0.1, "LDA": 0.4}}, "what_explains_them_in_r²SCAN+rVV10": {"by_element": {"Ca": {"shortest_bond_A": 2.329, "coordination": 7.7, "largest_shift_A": 0.23}, "Ti": {"shortest_bond_A": 1.95, "coordination": 6.0, "largest_shift_A": 0.0}, "O": {"largest_shift_A": 0.44}}, "framework's_bonds": {"ideal": 24, "lost": 0, "new": 0}, "valence_edge": {"elements'_shares": {"O": 0.96}}, "conduction_edge": {"elements'_shares": {"Ti": 0.94, "O": 0.05}}}, "r²SCAN+rVV10_structure": {"cell_A": [[3.743, 0.0, 3.813], [-3.868, 0.0, 3.813], [0.0, -7.611, 0.0]], "fractional_positions": {"Ca": "0.0085 0.0421 0.5000; 0.9915 0.9579 0.0000; 0.4912 0.5421 0.5000; 0.5088 0.4579 0.0000", "Ti": "0.0000 0.5000 0.7500; 0.0000 0.5000 0.2500; 0.5000 0.0000 0.7500; 0.5000 0.0000 0.2500", "O": "0.9228 0.4815 0.5000; 0.0772 0.5185 0.0000; 0.2915 0.2908 0.7093; 0.5771 0.9807 0.5000; 0.2915 0.2908 0.2907; 0.4229 0.0193 0.0000; 0.2085 0.7908 0.7098; 0.2085 0.7908 0.2902; 0.7915 0.2092 0.7902; 0.7085 0.7092 0.7907; 0.7915 0.2092 0.2098; 0.7085 0.7092 0.2093"}}, "notes_on_the_results": {"doubts": ["In r²SCAN+rVV10 and PBEsol a vibration that carries a dipole is so soft that the static permittivity normal to the film is uncertain by more than 20%.", "The functionals differ more than twofold on the static permittivity normal to the film.", "In PBEsol a vibration is so flat that the space group, and the directions of any tilts or polarisation, aren't settled."]}, "run_times": ["a search with the learned potential PET-MAD, 3 runs (20 atoms): 93 to 127 s each on 16 vCPUs (AMD EPYC).", "PBEsol relaxation in VASP, 6 runs (20 atoms): 101 to 2,521 s each on 16 vCPUs (AMD EPYC, Intel Xeon).", "PBEsol forces on displaced atoms in VASP, 5 runs (20 atoms): 488 to 780 s each on 16 vCPUs (AMD EPYC, Intel Xeon).", "r²SCAN+rVV10 relaxation in VASP, 5 runs (20 atoms): 533 to 6,905 s each on 16 vCPUs (AMD EPYC, Intel Xeon).", "PBEsol permittivity and Born charges by perturbation theory in VASP, 3 runs (20 atoms): 560 to 872 s each on 16 vCPUs (AMD EPYC, Intel Xeon).", "r²SCAN+rVV10 forces on displaced atoms in VASP, 6 runs (20 atoms): 498 to 1,066 s each on 16 vCPUs (AMD EPYC, Intel Xeon).", "r²SCAN+rVV10 relaxation under constant forces in VASP, 2 runs (20 atoms): 625 to 1,339 s each on 16 vCPUs (Intel Xeon).", "r²SCAN+rVV10 levels on a fine mesh in VASP (20 atoms): 240 s on 16 vCPUs (Intel Xeon).", "PBEsol relaxation under constant forces in VASP (20 atoms): 304 s on 16 vCPUs (AMD EPYC).", "PBEsol levels on a fine mesh in VASP, 3 runs (20 atoms): 107 to 180 s each on 16 vCPUs (AMD EPYC, Intel Xeon).", "LDA relaxation in VASP, 3 runs (20 atoms): 117 to 3,350 s each on 16 vCPUs (AMD EPYC, Intel Xeon).", "LDA forces on displaced atoms in VASP, 3 runs (20 atoms): 151 to 761 s each on 16 vCPUs (AMD EPYC).", "LDA permittivity and Born charges by perturbation theory in VASP (20 atoms): 598 s on 16 vCPUs (AMD EPYC).", "LDA relaxation under constant forces in VASP (20 atoms): 253 s on 16 vCPUs (AMD EPYC).", "LDA levels on a fine mesh in VASP (20 atoms): 164 s on 16 vCPUs (AMD EPYC).", "HSE06 single point in VASP, 2 runs (20 atoms): 384 to 455 s each on 32 vCPUs (AMD EPYC).", "dielectric-dependent hybrid single point in VASP (20 atoms): 419 s on 32 vCPUs (AMD EPYC)."]}